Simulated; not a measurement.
{"formula": "Li8NbO6", "space_group": "P-1", "property": "lattice thermal conductivity", "of": {"temperature_K": 600}, "method": {"name": "the phonons' Boltzmann equation with three-phonon, four-phonon and isotope scattering but none by spins, and wave-like tunnelling between branches, on forces from r²SCAN", "program": "The DFT code, phono3py 4.13 and FourPhonon 1.3, with our own scripts for the force constants", "known_error": "Our test against measurement left out runs that failed such a check."}, "notes": ["The crystal is taken as perfectly ordered, and any mixing of its elements on one kind of site, as in a solid solution, would usually lower the conductivity, and greatly if their masses differ widely.", "The forces are those of the antiferromagnetic state that was calculated, at 0 K. Heat that the spins carry is left out, and so is their scattering of phonons. That scattering would lower the lattice's part, above all where the spins are disordered. In our test at 300 K, MnF₂, MnO and MnTe, and NiO and Fe₂O₃ with a U, came out at 0.7 to 1.4 times their measured conductivities, but Cr₂O₃ at 3.4 times.", "An element's sites are numbered in the order in which the structure lists them.", "Wavevectors q are in the reciprocal axes of the conventional cell.", "The remaining notes are on the crystal's structure and ground state.", "r²SCAN can choose the wrong magnetic order, or give one to a crystal that really has none."], "caution": "Some of these results are doubtful; see the notes after them.", "structure": {"cell": {"a": 5.331, "b": 5.453, "c": 5.923, "alpha": 91.2, "beta": 115.75, "gamma": 119.01}, "sites": [["Li", "2i", 0.1286, 0.2356, 0.6372], ["Li", "2i", 0.2632, 0.4962, 0.3672], ["Li", "2i", 0.2994, 0.6317, 0.9748], ["Li", "2i", 0.4115, 0.8973, 0.646], ["Nb", "1a", 0, 0, 0], ["O", "2i", 0.1297, 0.9055, 0.7539], ["O", "2i", 0.1565, 0.7626, 0.2436], ["O", "2i", 0.4812, 0.391, 0.2404]], "relaxed_in": "r²SCAN", "starting_structure": "a calculated one from the Open Quantum Materials Database"}, "values": {"conductivity_W_per_m_K": null}, "ground_state": {"method": "r²SCAN", "program": "dft", "energy_above_hull_meV_per_atom": 57, "magnetic_order": "antiferromagnetic"}, "notes_on_the_results": {"notes": ["The conductivity isn't settled, since the fitted force constants miss the cubic forces by 26.2%, where the limit is 25%. That is a failure of the fit, which in a magnet or a metal can come of the electrons changing their state as the atoms move.", "Its phonons' widths are on average 10.9% of their frequencies, where we trust this perturbation theory only up to 8%. Without four-phonon scattering, whose calculated rates are unsure once they are so high, the mean width would be 6.9%. The solution itself came to 2.68 W/(m K), as a mean over directions. That and the figures below may be far off, and count as no values. In our tests, crystals that were too anharmonic mostly came out at 0.4 to 0.9 times their measured conductivities, but CuI at 4 times. The force constants were fitted to the forces in 70 randomly displaced supercells, with Born charges found by perturbation theory with PBEsol+U, on the crystal as relaxed in that, with a U of 3.5 eV on Nb.", "By direction, the solution came to 2.64 W/(m K) along a, 2.68 along b and 2.76 along c, and its principal values are 2.58, 2.66 and 2.79. The lowest lies 15° from the normal to b and c.", "The heat capacity is 4.38 MJ/(m³ K). In displacements as large as classical thermal motion's, the cubic forces are 26% of the harmonic ones. The strongest bonds set that figure, which says little of a loosely held atom. Over all the modes, most of which carry little heat, the phonons' widths are on average 10.9% of their frequencies, and would be 6.9% without four-phonon scattering. Four-phonon collisions make 18% of the scattering of those that carry the heat.", "Half of the heat is carried by phonons below 84 cm⁻¹, and nine tenths below 359, in a spectrum that reaches 761. Half is carried by free paths of over 8.2 nm, in modes that hold 0.39% of the heat capacity. Half is carried by phonons that are faster than 4.6 km/s, and half by those that live longer than 1.5 ps. These medians follow whichever modes still carry the heat, so more scattering can raise them.", "By frequency, in steps of 50 cm⁻¹ from zero, the shares of the heat are 19, 39, 22, 3, 2, 2, 2, 3, 2 and 1%, with 5% above 500. By branch, counted from the lowest at each wavevector, the first 6 carry 22, 32, 27, 1, 1 and 1%, and the other 39 together 17%.", "These are the 8 modes with the largest shares of the heat on this mesh of 567 wavevectors, each with its number of equivalent wavevectors, its frequency, speed and lifetime, and their joint share: branch 3 at q = (0, 1/9, 0), ×2, 63 cm⁻¹, 7.9 km/s, 4.4 ps, 3.7%; branch 2 at q = (1/9, −1/9, 0), ×2, 41 cm⁻¹, 5.0 km/s, 7.8 ps, 2.7%; branch 3 at q = (1/9, 0, 0), ×2, 70 cm⁻¹, 7.3 km/s, 3.7 ps, 2.7%; branch 3 at q = (1/9, −1/9, 0), ×2, 65 cm⁻¹, 7.5 km/s, 3.3 ps, 2.6%; branch 2 at q = (0, 1/9, 0), ×2, 39 cm⁻¹, 5.6 km/s, 5.8 ps, 2.4%; branch 3 at q = (0, 0, 1/7), ×2, 73 cm⁻¹, 7.6 km/s, 2.8 ps, 2.4%; branch 3 at q = (1/9, 0, −1/7), ×2, 75 cm⁻¹, 7.9 km/s, 1.9 ps, 1.8%; branch 2 at q = (0, 0, 1/7), ×2, 48 cm⁻¹, 5.2 km/s, 4.1 ps, 1.7%. The modes nearest Γ also stand for the longer waves that the mesh misses, so their shares, and those of the lowest frequencies, depend on the mesh. The four-phonon rates are sampled at random, so the lifetime and share of a mode that is scattered mostly that way can be far off.", "It would be 15% higher without four-phonon scattering, the same with one isotope of each element, and the same by relaxation times. Tunnelling between modes gives 46% of it, or 1.2 W/(m K), which is left out of the shares of the heat above. Our own correction for the longest sound waves, which phono3py's mesh samples poorly, gives 9% of the conductivity. In grains of 100 nm, whose walls scatter every phonon, it is 2.51 W/(m K), or 94% as much. That includes 1.2 W/(m K) of tunnelling, which was calculated again with the walls' scattering added to the modes' widths. Of the heat in those grains, tunnelling aside, half is carried below 94 cm⁻¹ and nine tenths below 382, and the lowest three branches carry 78%. With tunnelling, the conductivity within such a grain is 2.48 W/(m K) along a, 2.49 along b and 2.61 along c. Tunnelling isn't calculated again for the mean values without four-phonon scattering and with one isotope of each element, but is held at 1.2 W/(m K).", "By the fitted force constants, the lowest optical mode at Γ is 189 cm⁻¹, with 76% of its kinetic energy on Li (65% on Li3) and 24% on O (20% on O3); and the lowest mode of the waves that double the cell, at q = (1/2, 1/2, 0), is 102 cm⁻¹, moving the atoms mostly along c, with 55% of its kinetic energy on Nb, 24% on O (12% on O1) and 21% on Li (10% on Li3). A mode can be low because its atoms are heavy, so these shares needn't show which atom is held most loosely.", "At 600 K its phonons are strongly damped. Heat then also shifts their frequencies, which is left out, and can change the value by a third or more.", "A separate calculation of its harmonic spectrum, by frozen waves, found no imaginary mode at its own wavevectors.", "The remaining notes are on the crystal's structure and ground state.", "The crystal's relaxation began in space group R-3 with 15 atoms in the primitive cell, and didn't keep that symmetry.", "Without a U, the gap in r²SCAN of a compound with moments on an open d shell can be several times too narrow."]}, "run_times": {"this_property": ["Drawing of randomly displaced supercells: 4 s on 4 vCPUs (AMD EPYC).", "r²SCAN single point, 74 runs (spin-polarised): from 19 s (90 atoms, 2×2×2 k-mesh) to 4.1 min (150 atoms, 18 k-points) on 16 vCPUs, summing to 64 min.", "PBEsol+U single point, 3 runs (30 atoms, spin-polarised): from 7 s (36 k-points) to 16 s (144 k-points) on 16 vCPUs (AMD EPYC), summing to 31 s.", "PBEsol+U search for the lowest filling of the orbitals (30 atoms, 12 k-points, spin-polarised, light settings): 48 s on 4 vCPUs (AMD EPYC).", "PBEsol+U relaxation (30 atoms, 36 k-points, spin-polarised, 7 steps): 15 s on 16 vCPUs (AMD EPYC).", "PBEsol+U single point with band energies, 3 runs (30 atoms, 144 k-points, spin-polarised): from 22 s (bands at 30 k-points) to 39 s (bands at 147 k-points) on 16 vCPUs (AMD EPYC), summing to 86 s.", "PBEsol+U DFPT permittivity and Born charges with their ground state (30 atoms, 60 k-points, further k-points of its own for the field's response, spin-polarised): 49 s on 16 vCPUs (AMD EPYC).", "phono3py and FourPhonon, phonon Boltzmann transport with three-phonon scattering and randomly sampled four-phonon processes, after a fit of force constants to given forces (15 atoms, 567 three-phonon q-points): 9.6 min on 16 vCPUs (AMD EPYC).", "Together these used 20 vCPU-hours."]}}